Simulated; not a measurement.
{"formula": "ZrCuAs2", "space_group": "P4/nmm", "property": "plasma frequency and Fermi velocity", "method": {"name": "r²SCAN", "program": "The DFT code and BoltzTraP2 26.3.1", "known_error": "In our tests on 28 metals, its plasma frequencies missed the measured ones by 13% in the median and were mostly too high, most of all in the magnets Fe and FeSn, at 1.7 and 2.6 times the measured."}, "notes": ["BoltzTraP2 interpolated the bands from 936 irreducible k-points. The sums over the Fermi surface are at 300 K, without spin–orbit coupling. The plasma frequency is Drude's, unscreened. All electrons are taken to have one mean free path λ, which isn't calculated. Correlations that make electrons heavier are left out."], "values": {"plasma_frequency_eV": 4.38, "rms_fermi_velocity_1e5_m_per_s": 5.43, "resistivity_times_mean_free_path_1e-16_ohm_m2": 15.9, "lowest_plasma_frequency_eV": 2.47, "highest_plasma_frequency_eV": 5.08, "resistivity_times_mean_free_path_along_best_axis_1e-16_ohm_m2": 12.2, "resistivity_times_mean_free_path_along_worst_axis_1e-16_ohm_m2": 41.6}, "structure": {"origin_choice": 2, "cell": {"a": 3.775, "c": 9.51}, "sites": [["Zr", "2c", 0.25, 0.25, 0.2779], ["Cu", "2a", 0.75, 0.25, 0], ["As", "2b", 0.75, 0.25, 0.5], ["As", "2c", 0.25, 0.25, 0.8258]], "relaxed_in": "r²SCAN", "starting_structure": "a calculated one from the Alexandria database"}, "ground_state": {"method": "r²SCAN", "program": "dft", "energy_above_hull_meV_per_atom": 44, "magnetic_order": "none"}, "notes_on_the_results": {"notes": ["The plasma frequency is 5.08 eV in the ab plane and 2.47 along c, with a root mean square of 4.38. On their own k-mesh, these sums have 0.42 states per eV and atom at the Fermi level.", "The resistivity times λ is 12.2 × 10⁻¹⁶ Ω m² in the ab plane and 41.6 along c, with a harmonic mean of 15.9."]}, "run_times": {"this_property": ["r²SCAN single point with band energies, 2 runs (8 atoms, 324 k-points): 14 s (bands at 147 k-points) and 20 s (bands at 72 k-points) on 4 vCPUs (AMD EPYC).", "r²SCAN single point with band energies, 5 runs (8 atoms, 324 k-points): from 9 s (bands at 360 k-points) to 16 s (bands at 936 k-points) on 16 vCPUs (AMD EPYC), summing to 64 s.", "BoltzTraP2, band interpolation and Boltzmann transport, 4 runs (8 atoms, 3 bands): from 5 s (360 irreducible k-points) to 9 s (936 irreducible k-points) on 4 vCPUs (AMD EPYC), summing to 26 s.", "Together these used 21 vCPU-minutes."]}}